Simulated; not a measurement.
{"formula": "LiGa(PO4)F", "space_group": "P-1", "property": "relaxed structure and formation energy", "method": {"name": "r²SCAN", "program": "dft", "known_error": "On oxides and halides in our tests, it missed measured formation enthalpies by 0.07 eV per atom and volumes by 1% on average. Its competing phases and elements may have used any of our builds. Put on one zero, their energies agreed within 0.13 meV per atom in nine of ten, but about one magnetic run in fifty ended in another state."}, "notes": ["A learned potential took the relaxation's first steps, and DFT finished it. No distortion of lower symmetry was looked for, except any that an order of spins or orbitals brings, so the crystal may be unstable against one.", "The hull is built from a list of measured and predicted phases of these elements, in the same method. Most of those were relaxed by a learned potential and then loosely by DFT, which in a few left the potential's cell as it was.", "A label such as Ga1 counts that element's sites, in the structure's order.", "Our list of phases has no other structure of this formula, so none was compared.", "The relaxed crystal is itself among the listed phases, one from the Materials Project.", "The gap in r²SCAN is typically 20 to 30% too narrow, by our tests."], "structure": {"cell": {"a": 5.097, "b": 5.222, "c": 7.155, "alpha": 107, "beta": 108.61, "gamma": 98.35}, "sites": [["Li", "2i", 0.2729, 0.6195, 0.1959], ["Ga", "1a", 0, 0, 0], ["Ga", "1b", 0, 0, 0.5], ["P", "2i", 0.3216, 0.6441, 0.7614], ["O", "2i", 0.1152, 0.6655, 0.8826], ["O", "2i", 0.2551, 0.7909, 0.604], ["O", "2i", 0.3067, 0.3367, 0.6548], ["O", "2i", 0.3668, 0.2398, 0.0766], ["F", "2i", 0.1278, 0.934, 0.2637]], "relaxed_in": "r²SCAN", "before_relaxation": {"source": "a calculated one from the Materials Project", "space_group": "P-1", "cell": {"a": 5.167, "b": 5.288, "c": 7.255, "alpha": 107.1, "beta": 108.76, "gamma": 98.39}, "sites": [["Li", "2i", 0.2825, 0.6285, 0.2174], ["Ga", "1a", 0, 0, 0], ["Ga", "1b", 0, 0, 0.5], ["P", "2i", 0.3224, 0.6486, 0.7613], ["O", "2i", 0.1132, 0.6678, 0.8781], ["O", "2i", 0.263, 0.7961, 0.6049], ["O", "2i", 0.3045, 0.3414, 0.6537], ["O", "2i", 0.3671, 0.2392, 0.0765], ["F", "2i", 0.1308, 0.939, 0.2667]]}}, "values": {"formation_energy_eV_per_atom": -2.532, "energy_above_hull_meV_per_atom": 0, "cohesive_energy_eV_per_atom": 5.04, "band_gap_eV": 5.44, "gap_is_direct": true, "least_direct_gap_eV": 5.44, "density_g_per_cm3": 3.8, "volume_Å3_per_atom": 10.41, "magnetic_order": "none", "dimensions_of_bonding": 3, "is_polar": false, "nearest_neighbours_Å": {"P–O": 1.52, "Ga–O": 1.9, "Li–F": 1.9}, "neighbours": {"Li": "1 F at 1.90 Å and 4 O at 2.01 to 2.22 Å [1 more O at 2.83 Å]", "Ga1 and Ga2": "4 O at 1.90 to 1.96 Å and 2 F at 1.94 to 1.96 Å [GaO₄F₂ octahedron, angles 86 to 94°]", "P": "4 O (1 at 1.52, 2 at 1.54 and 1 at 1.56 Å)", "O1": "1 P at 1.56 Å, 1 Ga at 1.96 Å and 2 Li at 2.10 and 2.22 Å", "O2": "1 P at 1.52 Å and 1 Ga at 1.93 Å (P–O–Ga 142°)", "O3 and O4": "1 P at 1.54 Å, 1 Ga at 1.90 to 1.93 Å and 1 Li at 2.01 to 2.11 Å", "F": "1 Li at 1.90 Å and 2 Ga at 1.94 and 1.96 Å"}, "shortest_distances_of_other_pairs_Å": {"Li–Ga": 3.01, "Li–Li": 3.02, "Ga–Ga": 3.58}, "lowest_mixture_of_other_formulas": [{"formula": "GaPO4", "space_group": "P3_121", "share_of_atoms": 0.75, "formation_energy_eV_per_atom": -2.312, "structure_is_from": "the Materials Project"}, {"formula": "LiF", "space_group": "Fm-3m", "share_of_atoms": 0.25, "formation_energy_eV_per_atom": -3.171, "structure_is_from": "the Materials Project"}], "energy_above_that_mixture_meV_per_atom": -5}, "notes_on_the_results": {"notes": ["Through its 4 O and 1 F, Li shares edges with 1 Li, 2 Ga and 1 P, and corners with 2 Ga and 2 P. Through its 4 O and 2 F, Ga1 shares edges with 4 Li, and corners with 2 Ga (Ga–F–Ga 133°) and 4 P. Through its 4 O and 2 F, Ga2 shares corners with 4 Li, 2 Ga (Ga–F–Ga 133°) and 4 P. Through its 4 O, P shares an edge with 1 Li, and corners with 2 Li and 4 Ga.", "The formation energy is relative to bcc Li, α-Ga, black P (measured enthalpies usually start from red P or else from white P, which lies higher), O₂ molecules and F₂ molecules.", "No moments survive from a start with parallel spins.", "The band gap is direct, at Γ."]}, "run_times": {"relaxation_and_ground_state": ["The learned potential PET-MAD, first guess at the structure, which DFT may not use (16 atoms): 12 s on 4 vCPUs (Intel Xeon).", "r²SCAN single point, 2 runs (16 atoms): 17 s (60 k-points, spin-polarised) and 34 s (270 k-points) on 4 vCPUs.", "r²SCAN relaxation (16 atoms, 60 k-points, 6 steps): 42 s on 4 vCPUs (Intel Xeon Platinum 8124M).", "r²SCAN single point with band energies, 2 runs (16 atoms, 60 k-points): 10 s (bands at 52 k-points) and 16 s (bands at 214 k-points) on 4 vCPUs.", "Together these used 8.7 vCPU-minutes."]}}